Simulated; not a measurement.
{"formula": "CuSeO4", "space_group": "P2_1/m", "property": "surface energy and band edges", "of": {"face": "(1 0 -1)", "termination": "half a plane of Cu, with O at 0.19 Å beneath it as cut"}, "method": {"name": "r²SCAN on a slab, with HSE06 for the band edges that are marked so", "program": "dft", "known_error": "Magnets with a gap are untested, and on ten faces of other crystals ionisation energies were on average 0.8 eV too low in r²SCAN and 0.4 eV off in HSE06, and up to 1.7 and 1.1 too low."}, "notes": ["The slab was started in the crystal's magnetic order, and no other was tried at the face.", "The band edges are the crystal's own, and leave out the face's states in the gap.", "The moments are sizes, for each element's outermost atoms, however deep those lie. Each is within a sphere whose radius is about 0.4 of its atom's shortest bond, so a change in that bond at the face changes the value by that alone.", "The cut leaves half of one plane on each side, and a face that ends in a whole plane can have very different values.", "The cut breaks 16.5 Cu–O (1.92 to 2.39 Å) bonds per nm², for the two new faces together.", "The slab's atoms weren't shaken in DFT, so any distortion that orders the orbitals at the face may have been missed. In our tests with a U on six faces whose ions have a choice of orbitals, shaking lowered two surface energies, by 12 and 23%.", "The slab is bare and stoichiometric. A learned potential (PET-OMat) chose its cut and starting positions, from which r²SCAN relaxed it, with its middle held. A reconstruction may have been missed.", "The remaining notes are on the crystal's structure and ground state.", "r²SCAN binds monovalent Cu in oxides too weakly against divalent Cu and the metal, by about 0.1 eV for each Cu atom in our test against measurement. So it makes Cu₂O unstable against CuO and Cu, though the real one is stable.", "r²SCAN can choose the wrong magnetic order, or give one to a crystal that really has none."], "caution": "Some of these results are doubtful; see the notes after them.", "structure": {"cell": {"a": 4.706, "b": 6.535, "c": 5.088, "beta": 110.8}, "sites": [["Cu", "2a", 0, 0, 0], ["Se", "2e", 0.3611, 0.25, 0.6696], ["O", "2e", 0.2841, 0.25, 0.331], ["O", "2e", 0.7467, 0.25, 0.8303], ["O", "4f", 0.2374, 0.0383, 0.7662]], "relaxed_in": "r²SCAN", "starting_structure": "a calculated one from the Materials Project", "slab": {"atoms": 120, "thickness_A": 20.1, "surface_cell": {"a": 6.54, "b": 11.14, "gamma": 90.0}}}, "values": {"surface_energy_J_per_m2": 0.46, "ionisation_energy_eV": 7.43, "electron_affinity_eV": 6.26, "ionisation_energy_hse06_eV": 8.87, "electron_affinity_hse06_eV": 5.07, "gap_at_face_eV": 1.04, "empty_surface_states_below_conduction_bottom_eV": 0.14, "tensile_surface_stress_averaged_over_directions_N_per_m": -0.4, "outer_atoms_move_out_from_slab_middle_A": {"Cu": -1.21}, "moment_within_spheres_of_topmost_atoms_μB": {"Cu": 0.66}, "their_moment_within_spheres_in_the_crystal_μB": {"Cu": 0.69}}, "ground_state": {"method": "r²SCAN", "program": "dft", "energy_above_hull_meV_per_atom": 13, "magnetic_order": "antiferromagnetic"}, "notes_on_the_results": {"notes": ["Relaxing moves Cu atoms by up to 1.6 Å, so the values are of a face that has rearranged, and may no longer end as it was cut.", "The remaining notes are on the crystal's structure and ground state.", "The crystal's relaxation began in space group Cmcm with 12 atoms in the primitive cell, and didn't keep that symmetry.", "The crystal lies 13 meV per atom above another structure of this formula, one from the Materials Project in space group Pnma.", "Without a U, the gap in r²SCAN of a compound with moments on an open d shell can be several times too narrow."]}, "run_times": {"this_property": ["The learned potential PET-OMat, first guess at the structure, which DFT may not use (24 atoms): 9 s on 4 vCPUs (AMD EPYC).", "The learned potential PET-OMat, screening and relaxations of candidate slabs, 4 runs: from 3.0 min (at most 96 atoms, 1 face) to 8.3 min (at most 96 atoms, 10 faces) on 16 vCPUs (AMD EPYC), summing to 21 min.", "r²SCAN relaxation in a fixed cell, 6 runs (spin-polarised, cell with vacuum): from 54 s (48 atoms, 12 k-points, 5 steps) to 5.5 min (144 atoms, 6 k-points, 7 steps) on 16 vCPUs (AMD EPYC), summing to 16 min.", "r²SCAN single point, 12 runs (spin-polarised): from 11 s (24 atoms, 60 k-points) to 3.9 min (144 atoms, 9 k-points, cell with vacuum) on 16 vCPUs (AMD EPYC), summing to 16 min.", "r²SCAN single point with band energies, 3 runs (spin-polarised, cell with vacuum): from 3.2 min (72 atoms, 20 k-points, bands at 22 k-points) to 6.4 min (120 atoms, 15 k-points, bands at 14 k-points) on 16 vCPUs (AMD EPYC), summing to 16 min.", "r²SCAN single point with band energies (24 atoms, 30 k-points, bands at 1 k-point, spin-polarised): 18 s on 4 vCPUs (AMD EPYC).", "HSE06 single point with band energies (24 atoms, 30 k-points, bands at 3 k-points, spin-polarised): 65 s on 16 vCPUs (AMD EPYC).", "HSE06 single point, 3 runs (spin-polarised, cell with vacuum): from 2.8 min (48 atoms, 6 k-points) to 15 min (96 atoms, 4 k-points) on 16 vCPUs (AMD EPYC), summing to 26 min.", "Together these used 26 vCPU-hours.", "These runs were for 3 cuts of its faces together."]}}